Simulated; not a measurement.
{"formula": "NaGdTe4", "space_group": "P4/nbm", "property": "refractive index and optical absorption", "method": {"name": "r²SCAN+rVV10 by independent particles, moved to HSE06's gap, without excitons, local fields, phonons or spin–orbit coupling", "program": "dft", "known_error": "We have no test on magnets, and in our tests on 54 other crystals with direct gaps over 1.2 eV, it missed the refractive index measured below the gap by 3% on average."}, "notes": ["Spin–orbit coupling, which is left out, may change the gap and this spectrum.", "The remaining notes are on the crystal's structure and ground state.", "r²SCAN+rVV10 can choose the wrong magnetic order, or give one to a crystal that really has none."], "caution": "Some of these results are doubtful; see the notes after them.", "structure": {"origin_choice": 2, "cell": {"a": 6.806, "c": 7.957}, "sites": [["Na", "2a", 0.25, 0.25, 0], ["Gd", "2b", 0.25, 0.25, 0.5], ["Te", "8m", 0.1049, 0.8951, 0.2639]], "relaxed_in": "r²SCAN+rVV10", "starting_structure": "a calculated one, made by putting other elements into a structure from the Materials Project or the Crystallography Open Database and relaxing it with the learned potential PET-OMat"}, "values": {"refractive_index_at_long_wavelengths": 3.3, "electronic_permittivity": 10.9, "refractive_index_at_589_nm": 4.17, "refractive_index_at_589_nm_by_polarisation": {"across c": 4.76, "along c": 2.71}, "birefringence_at_long_wavelengths": 1.018, "birefringence_at_589_nm": 2.064, "abbe_number": null, "onset_of_direct_absorption_at_1_per_μm_eV": 1.6, "onset_above_band_gap_eV": 0.94, "onset_of_direct_absorption_at_10_per_μm_eV": 1.82, "direct_absorption_at_589_nm_per_μm": 26, "efficiency_of_an_ideal_solar_cell_0.5_μm_thick_by_direct_absorption_percent": 10.4}, "ground_state": {"method": "r²SCAN+rVV10", "program": "dft", "energy_above_hull_meV_per_atom": 17, "magnetic_order": "antiferromagnetic"}, "notes_on_the_results": {"notes": ["Every transition is moved up by 0.24 eV, which makes the least direct gap 0.78 eV, as in HSE06. The band gap in HSE06 is 0.66 eV, and without phonons nothing is absorbed between the two.", "The transition across r²SCAN+rVV10's least direct gap is forbidden or nearly so: its Kane energy 2|p|²/m is under 0.01 eV. The first transition at that point whose mean Kane energy is 1 eV or more lies 1.44 eV higher.", "Direct absorption that is under 1 per μm, but can still matter in a thick piece, begins at the least direct gap of 0.78 eV.", "Some polarisation reaches 1 per μm at 1.54 eV, and at 1.71 eV all of them do, a spread of 0.17 eV. By axis, it is first reached at 1.55 eV across c and 1.71 eV along c.", "Up to 8 eV, the mean ε₂, smoothed by 0.1 eV, has a peak of 13 at 3.1 eV.", "Light of 589 nm lies above the direct gap, so the index there is the real part of a complex one, which we haven't tested and which can change fast with the wavelength. The mean index doesn't rise from 656 nm to 486, where it is 4.34 and 3.55, so it has no Abbe number.", "Sunlight (AM1.5G) offers 61.1 mA/cm² above the band gap of 0.66 eV, of which a film 500 nm thick on a mirror, with no reflection at its front, absorbs 30.7 by direct transitions. With only the radiative loss of a perfect absorber with that gap, a film's efficiency would be 10.4%.", "In a magnet one shift for all transitions is crude, and those within an ion's own shell, which colour many such crystals, are missing. Local fields, which are strong in a molecule or a molecular ion, would lower the index most along its bonds, and can halve the birefringence. If p, d or f levels of Te form a band edge, spin–orbit coupling mixes them, which can brighten a weak or forbidden transition, though not one that parity forbids, and can shrink the spread between polarisations. r²SCAN+rVV10 misplaces the f levels of Gd, so the transitions from or to them are unreliable.", "The order of its spins splits polarisations that the given structure makes alike, so the spread of the onsets is unsure, and the birefringence may owe something to that order.", "The onsets share the error of HSE06's gap. In our tests on 27 semiconductors to which it gave under 1 eV, HSE06 missed the measured gap by 0.2 eV on average.", "The remaining notes are on the crystal's structure and ground state.", "In r²SCAN+rVV10, a gap as narrow as this crystal's is often half the real one, or less."]}, "run_times": {"this_property": ["HSE06 single point with band energies, 2 runs (24 atoms, 8 k-points, bands at 5 k-points, spin-polarised): 2.0 min each on 32 vCPUs.", "PBEsol+U single point, 2 runs (24 atoms, 4 k-points, spin-polarised): 8 to 18 s each on 4 vCPUs.", "PBEsol+U search for the lowest filling of the orbitals (24 atoms, 4 k-points, spin-polarised, light settings): 81 s on 4 vCPUs (AMD EPYC 9R45).", "r²SCAN+rVV10 single point with independent-particle optics (24 atoms, 48 k-points, 12-point k-mesh for the optics, 358 bands, k·p interpolation between the k-points, spin-polarised): 3.8 min on 16 vCPUs (Intel Xeon).", "r²SCAN+rVV10 single point with independent-particle optics (24 atoms, 48 k-points, 1 k-point for the optics, 86 empty bands, spin-polarised): 1.9 min on 16 vCPUs (Intel Xeon).", "Together these used 3.8 vCPU-hours."]}}